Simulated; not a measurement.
{"formula": "LaPd2Si", "space_group": "Cmcm", "property": "Bader charges", "method": {"name": "r²SCAN, with Bader's analysis of the density", "program": "our DFT code", "known_error": "In our tests on over 100 crystals, our DFT code's and VASP's mean charges of an element differed by 0.01 e in the median, and by about 0.3 e at most, in perchlorates, where our DFT code's match a calculation with all the electrons."}, "notes": ["Sites are numbered by element in the order of the structure's list, and are given only where an element's atoms differ by 0.05 e or more.", "A Bader charge is not an oxidation state: in a salt it's usually smaller, and in an alloy it also counts how the atoms share the space.", "Our own script averages the atoms' charges, and gives any maximum of the density on a bond between two like atoms of a non-metal or metalloid to those atoms.", "Electrons between the atoms, as in an electride, count as an atom's unless the density has a maximum there."], "structure": {"cell": {"a": 4.134, "b": 18.533, "c": 4.179}, "sites": [["La", "4c", 0, 0.1036, 0.25], ["Pd", "4c", 0, 0.4515, 0.25], ["Pd", "4c", 0, 0.7503, 0.25], ["Si", "4c", 0, 0.3197, 0.25]], "relaxed_in": "r²SCAN", "starting_structure": "a calculated one from the Open Quantum Materials Database"}, "values": {"mean_charges_e": {"La": 1.59, "Pd": -0.93, "Si": 0.27}, "charges_of_unlike_sites_e": {"Pd1": -1.03, "Pd2": -0.83}, "mean_basin_volumes_Å3": {"La": 21.6, "Pd": 21.8, "Si": 14.8}}, "ground_state": {"method": "r²SCAN", "program": "our DFT code", "energy_above_hull_meV_per_atom": 0, "magnetic_order": "none"}, "run_times": {"this_property": ["Our DFT code, r²SCAN single point with Bader charges (8 atoms, 540 k-points): 22 s on 4 vCPUs (AMD EPYC)."]}}